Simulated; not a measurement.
{"formula": "AgNpBr6", "space_group": "C2/m", "property": "effective masses", "method": {"name": "r²SCAN+rVV10 without spin–orbit coupling or phonons, as the bare bands' conductivity masses, averaged over each edge's carriers at 300 K", "program": "The DFT code and BoltzTraP2 26.3.1", "known_error": "We have no test on magnets or on bands as narrow as its electrons', whose masses depend strongly on the functional, and whose real carriers often hop as small polarons."}, "notes": ["A carrier's mass is the harmonic mean over directions.", "The distance to the next band is the least at one k-point, among the states within 0.1 eV of the edge.", "A density-of-states mass is that of one band with both spins which would hold as many carriers.", "The moments are held in their order, which a real crystal may have lost at 300 K. Another order, even of nearly the same energy, can halve or double a heavy mass.", "In reality an actinide's 5f bands are much changed by spin–orbit coupling and by correlation, which are left out, so the figures for any edge that is made of them are only a rough guide.", "Coordinates of k are in the reciprocal axes of the conventional cell.", "The remaining notes are on the crystal's structure and ground state.", "A partly filled 5f shell has several states in r²SCAN, and a calculation can end in one that is up to 0.1 eV per atom above the lowest, with another gap and another ranking of the magnetic orders.", "The ground state's moments on neptunium are the spins alone, without the orbital moments that spin–orbit coupling brings. The real moments on neptunium, and their order, may be quite different, or they may vanish.", "r²SCAN puts the filled 5f levels of neptunium too high and the empty ones too low, so the real gap may be much wider than r²SCAN's, as it was by 1.5 to 2 eV in our tests of three dioxides.", "r²SCAN+rVV10 can choose the wrong magnetic order, or give one to a crystal that really has none."], "caution": "Some of these results are doubtful; see the notes after them.", "values": {"electron_mass_mₑ": 5.6, "electron_masses_by_direction_mₑ": {"at 2° from [101]": 3.8, "along b": 4.2, "at 2° from [10−1]": 27}, "electron_mass_within_layers_mₑ": 6.7, "electron_density_of_states_mass_mₑ": 7.3, "effective_density_of_conduction_states_at_300_K_per_cm3": 5e+20, "conduction_bottom_at": "near k = (0.08, 0.42, 0.42)", "distance_to_the_next_conduction_band_of_its_spin_eV": 0.91, "distance_to_the_conduction_bottom_of_the_other_spin_eV": 1.7, "hole_mass_mₑ": 1.7, "hole_masses_by_direction_mₑ": {"at 4° from [101]": 0.88, "along b": 2.4, "at 4° from [10−1]": 4.8}, "hole_mass_within_layers_mₑ": 1.5, "hole_density_of_states_mass_mₑ": 2.4, "effective_density_of_valence_states_at_300_K_per_cm3": 9.2e+19, "valence_top_at": "zone-boundary point k = (0, 1, 0)", "distance_to_the_next_valence_band_of_its_spin_eV": 0.1, "distance_to_the_valence_top_of_the_other_spin_eV": 0.01}, "structure": {"cell": {"a": 6.869, "b": 11.502, "c": 6.908, "beta": 112.78}, "sites": [["Ag", "2a", 0, 0, 0], ["Np", "2d", 0, 0.5, 0.5], ["Br", "4i", 0.2675, 0, 0.7354], ["Br", "8j", 0.2646, 0.3321, 0.7598]], "relaxed_in": "r²SCAN+rVV10", "starting_structure": "a calculated one from the Alexandria database"}, "ground_state": {"method": "r²SCAN+rVV10", "program": "dft", "energy_above_hull_meV_per_atom": 1, "magnetic_order": "ferrimagnetic"}, "notes_on_the_results": {"notes": ["The gap of these bands, 0.24 eV, is well under HSE06's, 0.85, so their edges may be other states than the real ones, or have other shapes."]}, "run_times": {"this_property": ["r²SCAN+rVV10 single point with band energies, 6 runs (8 atoms, 180 k-points, spin-polarised): from 29 s (bands at 299 k-points) to 66 s (bands at 255 k-points) on 16 vCPUs, summing to 4.7 min.", "BoltzTraP2, band interpolation and Boltzmann transport (8 atoms, 6 bands, 582 irreducible k-points): 11 s on 4 vCPUs (AMD EPYC).", "Together these used 76 vCPU-minutes."]}}